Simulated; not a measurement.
{"formula": "Hf2PdZn2", "space_group": "P4/mbm", "property": "relaxed structure and formation energy", "method": {"name": "r²SCAN", "program": "dft", "known_error": "On alloys and other crystals with few anions or none in our tests, it missed measured formation enthalpies by 0.05 eV per atom and volumes by 1.5% on average. Its competing phases and elements may have used any of our builds. Put on one zero, their energies agreed within 0.13 meV per atom in nine of ten, but about one magnetic run in fifty ended in another state."}, "notes": ["A learned potential took the relaxation's first steps, and DFT finished it. No distortion of lower symmetry was looked for, except any that an order of spins or orbitals brings, so the crystal may be unstable against one.", "The values with spin–orbit coupling rest on a further run, with no atom moved. All the others leave it out.", "The hull is built from a list of measured and predicted phases of these elements, in the same method. Most of those were relaxed by a learned potential and then loosely by DFT, which in a few left the potential's cell as it was.", "In our tests the cohesive energies of 22 transition metals missed by 0.4 eV per atom on average, and a compound carries its elements' errors in proportion.", "The states at the Fermi level are averaged over about 0.1 eV.", "The formation energy is relative to hcp Hf, fcc Pd (ferromagnetic in r²SCAN, unlike the real metal; the moments lower that metal by about 10 meV per Pd atom) and hcp Zn.", "Our list of phases has no other structure of this formula, so none was compared."], "caution": "Some of these results are doubtful; see the notes after them.", "values": {"formation_energy_eV_per_atom": -0.389, "energy_above_hull_meV_per_atom": 62, "cohesive_energy_eV_per_atom": 4.34, "band_gap_eV": 0.0, "states_at_fermi_level_per_eV_per_atom": 0.58, "unenhanced_sommerfeld_coefficient_mJ_per_K2_per_mol_of_atoms": 1.36, "density_g_per_cm3": 11.51, "volume_Å3_per_atom": 17.14, "magnetic_order": "none", "formation_energy_with_spin_orbit_eV_per_atom": -0.389, "band_gap_with_spin_orbit_eV": 0.0, "states_at_fermi_level_with_spin_orbit_per_eV_per_atom": 0.58, "dimensions_of_bonding": 3, "is_polar": false, "nearest_neighbours_Å": {"Zn–Zn": 2.46, "Pd–Zn": 2.62, "Hf–Zn": 2.69}, "neighbours": {"Hf": "6 Zn (2 at 2.69 and 4 at 2.79 Å), 4 Pd at 3.13 Å and 5 Hf (1 at 3.23 and 4 at 3.51 Å)", "Pd": "4 Zn at 2.62 Å and 8 Hf at 3.13 Å [distorted cuboctahedron]", "Zn": "1 Zn at 2.46 Å, 2 Pd at 2.62 Å and 6 Hf (2 at 2.69 and 4 at 2.79 Å)"}, "shortest_distances_of_other_pairs_Å": {"Pd–Pd": 3.84}, "lowest_mixture_of_other_formulas": [{"formula": "HfZn2", "space_group": "Fd-3m", "share_of_atoms": 0.4, "formation_energy_eV_per_atom": -0.288, "structure_is_from": "the Materials Project"}, {"formula": "HfPdZn", "space_group": "Cmcm", "share_of_atoms": 0.4, "formation_energy_eV_per_atom": -0.584, "structure_is_from": "OQMD"}, {"formula": "Hf2Pd", "space_group": "I4/mmm", "share_of_atoms": 0.2, "formation_energy_eV_per_atom": -0.514, "structure_is_from": "the Materials Project"}], "energy_above_that_mixture_meV_per_atom": 62}, "structure": {"cell": {"a": 6.682, "c": 3.838}, "sites": [["Hf", "4g", 0.1707, 0.6707, 0], ["Pd", "2b", 0, 0, 0.5], ["Zn", "4h", 0.3701, 0.8701, 0.5]], "relaxed_in": "r²SCAN", "before_relaxation": {"source": "a calculated one from the Alexandria database", "space_group": "P4/mbm", "cell": {"a": 6.716, "c": 3.883}, "sites": [["Hf", "4g", 0.1705, 0.6705, 0], ["Pd", "2b", 0, 0, 0.5], ["Zn", "4h", 0.3697, 0.8697, 0.5]]}}, "notes_on_the_results": {"notes": ["In a separate calculation of its elastic constants at 0 K, a strain lowered the structure's energy, so it came out mechanically unstable. These values are for it undistorted.", "No lower state came from starting with parallel or opposed spins."]}, "run_times": {"relaxation_and_ground_state": ["The learned potential PET-MAD, first guess at the structure, which DFT may not use (10 atoms): 17 s on 4 vCPUs (AMD EPYC).", "r²SCAN single point, 11 runs: from 9 s (10 atoms, 180 k-points, light settings) to 75 s (20 atoms, 96 k-points, spin-polarised, light settings) on 4 vCPUs (Intel Xeon), summing to 5.2 min.", "r²SCAN single point (20 atoms, 96 k-points, spin-polarised, light settings): 23 s on 16 vCPUs (Intel Xeon).", "r²SCAN relaxation (10 atoms, 216 k-points, 6 steps): 25 s on 4 vCPUs (Intel Xeon).", "r²SCAN single point with band energies (10 atoms, 250 k-points, bands at 148 k-points): 16 s on 16 vCPUs (Intel Xeon).", "r²SCAN single point with density of states (10 atoms, 108 k-points, 864-point k-mesh for the density of states): 22 s on 4 vCPUs (Intel Xeon).", "r²SCAN+SOC single point with density of states (10 atoms, 108 k-points, 864-point k-mesh for the density of states): 86 s on 16 vCPUs (Intel Xeon).", "Together these used 58 vCPU-minutes."]}}